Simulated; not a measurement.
{"formula": "CaLu2O4", "space_group": "Cmcm", "property": "electronic permittivity and Born charges", "method": {"name": "HSE06 perturbation theory, with the ions held, on the structure from r²SCAN", "program": "dft", "known_error": "In our tests of HSE06 on 19 crystals without moments, the electronic permittivity was typically 2% from the measured one, and at worst 35% too low."}, "notes": ["The indices and the reflectance, at normal incidence, hold well below the gap and above the vibrations, and the polarisability is by Clausius and Mossotti's relation. A single permittivity is a mean over directions, and the single index and the reflectance follow from the mean electronic permittivity. The principal indices are listed lowest first, and the birefringence is their spread.", "Tensors have x along a and y in the plane of a and b, and a Born tensor is that of the atom at its site's listed position, with a row for each direction of the field. An element's sites are numbered in the structure's order.", "The structure's stability wasn't tested in HSE06.", "The remaining notes are on the crystal's structure and ground state.", "The gap in r²SCAN is typically 20 to 30% too narrow, by our tests."], "values": {"electronic_permittivity": 3.71, "refractive_index": 1.93, "principal_refractive_indices": [1.88, 1.939, 1.962], "birefringence": 0.082, "reflectance_below_the_gap": 0.1, "electronic_polarisability_Å3_per_formula_unit": 10.6, "electronic_permittivity_tensor": [[3.85, 0, 0], [0, 3.76, 0], [0, 0, 3.53]], "born_charges_e": [{"site": "Ca", "mean": 2.46, "tensor": [[2.48, 0, 0], [0, 2.57, 0], [0, 0, 2.35]]}, {"site": "Lu", "mean": 3.64, "tensor": [[3.86, 0, 0], [0, 3.67, 0.3], [0, 0.36, 3.4]]}, {"site": "O1", "mean": -2.5, "tensor": [[-2.99, 0, 0], [0, -2.67, 0.58], [0, 0.49, -1.85]]}, {"site": "O2", "mean": -2.43, "tensor": [[-1.89, 0, 0], [0, -2.33, 0], [0, 0, -3.08]]}, {"site": "O3", "mean": -2.41, "tensor": [[-2.66, 0, 0], [0, -2.45, 0.03], [0, -0.01, -2.12]]}]}, "structure": {"cell": {"a": 3.231, "b": 10.742, "c": 10.746}, "sites": [["Ca", "4c", 0, 0.1129, 0.25], ["Lu", "8f", 0, 0.3675, 0.074], ["O", "4a", 0, 0, 0], ["O", "4c", 0, 0.4622, 0.25], ["O", "8f", 0, 0.267, 0.6127]], "relaxed_in": "r²SCAN", "starting_structure": "a guess, made by putting other elements into a known structure and scaling its cell"}, "ground_state": {"method": "r²SCAN", "program": "dft", "energy_above_hull_meV_per_atom": 44, "magnetic_order": "none"}, "notes_on_the_results": {"notes": ["The remaining notes are on the crystal's structure and ground state.", "Another structure of this formula, a measured one (COD 2002246) in space group Pnma, lies 12 meV per atom below the crystal."]}, "run_times": {"this_property": ["HSE06 single point (14 atoms, 12 k-points): 6 s on 16 vCPUs (AMD EPYC).", "HSE06 DFPT permittivity and Born charges with their ground state (14 atoms, 12 k-points, further k-points of its own for the field's response): 1.9 min on 16 vCPUs (Intel Xeon).", "Together these used 31 vCPU-minutes."]}}